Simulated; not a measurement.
{"step": "CCHCHCHC* → CHCHC* + CHC*", "face": "θ-CuAl₂(101)", "about": "Part of a network of reactions for the thermal atomic layer deposition of CuAl2 on itself. The slab was cut from the crystal at rev-vdW-DF2's lattice (a = 6.044, c = 4.870 Å), and is 6.3 Å thick, with its lowest 42% of atoms held and Al and Cu outermost. In rev-vdW-DF2 its surface energy is 20% above that of the lowest face that was tried, (001), at chemical potentials midway between those of the film's equilibria with its two neighbouring solids. In rev-vdW-DF2's tests of this slab with Cl, CO and an adatom, a finer k-mesh than the energies' moved an energy of adsorption by up to 0.03 eV (2.5%), a wider cell (where the site was the same) by 0.01 eV (1.1%), and more held layers by 0.11 eV (10.4%), where the percentages are of those energies' mean size. By rev-vdW-DF2's static energies this ending would take up more Al even at the film's Al-poor limit, so a lone fragment here binds to a face that would probably be partly covered. The film is taken to be this form of the crystal, though it may grow in another, or be amorphous.", "method": "Plane-wave PAW DFT in our DFT code. rev-vdW-DF2 made the structures and vibrations, from starts that learned potentials proposed, and r²SCAN+rVV10, optB88-vdW and RPBE are single points on those structures. optB88-vdW is close kin to rev-vdW-DF2, so their agreement shows little, and RPBE has no dispersion, so it binds large fragments too weakly. A star marks what is adsorbed. Each fragment is alone in its cell on a clean face, where a film that grows is crowded and rough. Energies are electronic, with no zero-point energy unless they say so. The slab is Al48Cu24, with its lowest 30 atoms held, in a cell of 1.41 nm² by 22.5 Å, with a dipole correction. Its k-mesh is 2×2 shifted for structures and 3×3 shifted for energies, which are extrapolated from a Gaussian smearing of 0.2 eV. Each energy had a search for lower electronic states. rev-vdW-DF2's also tested for a magnet, and the other methods have spin only where it found one. Wavenumbers are with the slab held still, so by the reduced mass the stretch of a bond to one of its atoms is too low, by up to about half where that atom is much the lighter. Reactants and products are each at their lowest found, and apart, from runs that aren't among those timed here. Atoms count as bonded within 1.22 times the sum of their covalent radii plus 0.1 Å, and hollows of different stacking aren't told apart.", "search": "The learned potential PET-MAD began 18 scans and 40 guesses with the bonds half made, and refined the lowest, which it also tried at 24 other places. Another learned potential climbed from 32 copies of the lowest tops. DFT tried 1 of the lowest paths, and a lower one may exist. Moves between sites and conformers are taken to be faster than the step. One calculator jumped between all these structures, which is the likely cause of any warning on its trajectory's energy.", "known_errors": ["Against 15 barriers of small molecules on Ru, Rh, Ir and NiAl, derived from measurements (three are those of functionals that match molecular beams, one of them RPBE), the mean absolute error was 0.41 eV (46% of the mean size) in rev-vdW-DF2, 0.50 (55%) in r²SCAN+rVV10, 0.35 (39%) in optB88-vdW and 0.16 (18%) in RPBE. On average rev-vdW-DF2 put the 7 from the gas 0.56 eV (77%) too low, the 5 splittings on the surface 0.29 eV (31%) too low and the 3 recombinations 0.28 eV (22%) too high. In rev-vdW-DF2, 29 differences between them of over 0.2 eV (0.87 on average) were 58% off, and 86% had the right sign. So rev-vdW-DF2 missed our pass mark (0.2 eV and 25%, with differences under 50% off and 85% right in sign). RPBE met it. Trends between faces are barely tested. No measured case had a halogen, a precursor or a large ligand, or was on Mo or a silicide.", "A random 162 steps were searched again on PET-MAD alone, about three times as hard and from another seed. In rev-vdW-DF2 its top was over 0.1 eV lower (about 14% of a typical barrier) in 24, and that much higher in 11. Only 10 of the lower ones were converged saddles that lead to the products, and those were at most 0.5 eV lower.", "As a test of the program alone, VASP made r²SCAN+rVV10 single points on the same structures for 1099 steps of smaller fragments without spin. Its barriers differed from our DFT code's by a mean 0.004 eV (0.6% of their mean size), and by at most 0.03."], "outcome": "The top is a saddle that was converged on DFT's forces, with a negative curvature along its mode. DFT relaxations from its two sides gave the structures before and after it. Those could stop at 0.05 eV/Å, so either may be a shelf and no true minimum.", "top_above_the_reactants_eV": {"rev-vdW-DF2": 1.31, "r²SCAN+rVV10": 1.31, "optB88-vdW": 1.25, "RPBE": 1.21, "range": "0.10 eV, 8% of their mean size (0.06 eV without RPBE)"}, "reaction_energy_eV": {"rev-vdW-DF2": 0.5, "r²SCAN+rVV10": 0.47, "optB88-vdW": 0.49, "RPBE": 0.52, "range": "0.05 eV, 10% of their mean size (0.03 eV without RPBE)", "signs": "agree"}, "rates": {"about": "By transition-state theory, at kT/h over the highest in free energy of the top and the two sides, with no tunnelling, diffusion or count of equivalent paths. Where two fragments meet, a constant is per site, and is to be multiplied by both coverages. The adsorbate's atoms vibrate harmonically on a rigid slab, with imaginary modes and those under 50 cm⁻¹ raised to that, which understates the entropy of what is loosely bound.", "°C": [200, 300, 400], "forward": {"rev-vdW-DF2_zero_point_change_to_the_top_eV": -0.11, "rev-vdW-DF2_prefactor_over_the_top_at_300_°C_per_s": "2.2e+13", "log10_rate_constant_per_s": {"rev-vdW-DF2": [0.5, 2.9, 4.5], "r²SCAN+rVV10": [0.5, 2.8, 4.5], "optB88-vdW": [1.1, 3.3, 4.9], "RPBE": [1.5, 3.7, 5.2], "range": [1.0, 0.9, 0.7], "range_without_RPBE": [0.6, 0.5, 0.4]}}, "backward": {"rev-vdW-DF2_zero_point_change_to_the_top_eV": -0.02, "rev-vdW-DF2_prefactor_over_the_top_at_300_°C_per_s": "1.4e+13", "log10_rate_constant_per_s": {"rev-vdW-DF2": [4.7, 6.2, 7.3], "r²SCAN+rVV10": [4.4, 6.0, 7.1], "optB88-vdW": [5.2, 6.6, 7.6], "RPBE": [5.9, 7.3, 8.2], "range": [1.5, 1.3, 1.1], "range_without_RPBE": [0.8, 0.6, 0.5]}}}, "in_rev-vdW-DF2": {"apart": {"CCHCHCHC*": "C to 2 Al and 1 Cu; C to 1 Cu; C to 1 Al (×2); C to 3 Al", "CHC*": "C to 3 Al; C to 2 Al and 1 Cu", "CHCHC*": "C to 3 Al; C to 1 Cu; C to 1 Al and 1 Cu"}, "along_the_path": {"before": {"eV_against_the_top_on_the_structures_mesh": -1.32, "parting_C2–C4_Å": 1.48, "bonded": "C to 2 Al and 1 Cu; C to 1 Cu; C to 1 Al (×2); C to 3 Al"}, "top": {"eV_against_the_top_on_the_structures_mesh": 0.0, "parting_C2–C4_Å": 2.45, "bonded": "C to 2 Al and 1 Cu; C to 1 Cu; C to 1 Al; C to 3 Al"}, "after": {"eV_against_the_top_on_the_structures_mesh": -0.04, "parting_C2–C4_Å": 2.98, "bonded": "C to 2 Al and 1 Cu; C to 1 Cu; C to 1 Al; C to 3 Al"}}, "at_the_top": {"bonds_to_the_slab_Å": {"C1–Al(s)": [2.06, 2.06], "C1–Cu(s)": [2.16], "C2–Cu(s)": [2.09], "C4–Al(s)": [1.96], "C8–Al(s)": [2.03, 2.04, 2.06]}, "own_bonds_Å": {"C1–C2": 1.3, "C2–H3": 1.08, "C4–H5": 1.1, "C4–C6": 1.39, "C6–H7": 1.1, "C6–C8": 1.43}, "bader_charge_e": -3.67, "bader_charges_e": {"C1": -1.05, "C2": -0.27, "H3": 0.14, "C4": -0.71, "H5": 0.02, "C6": -0.01, "H7": 0.01, "C8": -1.79}, "work_function_eV": {"clean": 4.6, "with_it": 4.25}, "d_band_centre_of_the_bonded_atoms_when_clean_eV": -3.3, "largest_move_of_a_slab_atom_Å": 0.55, "wavenumbers_cm-1": "195i 172 233 268 297 317 333 395 411 432 474 616 666 725 753 913 1033 1173 1274 1369 1536 2921 3028 3213", "structure_Å": "C1 0.00 0.00 1.05; C2 -0.09 -1.16 1.64; H3 -0.44 -1.74 2.48; C4 1.90 -2.58 1.50; H5 1.81 -3.05 2.49; C6 2.84 -1.56 1.37; H7 3.40 -1.27 2.27; C8 3.10 -0.78 0.19; Al(s) 1.51 0.41 -0.28; Cu(s) -0.53 -1.53 -0.37; Al(s) -1.37 1.10 -0.02; Al(s) 1.22 -3.35 -0.16; Al(s) 3.58 -1.44 -1.70; Al(s) 4.40 0.76 -0.03"}}, "run_times": ["a search for a fragment's poses with the learned potential PET-MAD (80 atoms): 744 s on 16 vCPUs (AMD EPYC).", "a search for a step's saddles with the learned potential PET-MAD (80 atoms): 463 s on 16 vCPUs (Intel Xeon).", "rev-vdW-DF2 search for a saddle and its ends in our DFT code, with the learned potential PET-MAD choosing the steps (80 atoms): 390 s on 16 vCPUs (Intel Xeon).", "rev-vdW-DF2 relaxation of a slab in our DFT code (72 atoms): 53 s on 16 vCPUs (Intel Xeon).", "rev-vdW-DF2 single point on a slab in our DFT code, with a search for lower electronic states, 3 runs (72 to 80 atoms): 18 to 276 s each on 16 vCPUs (AMD EPYC, Intel Xeon).", "r²SCAN+rVV10 single point on a slab in our DFT code, with a search for lower electronic states, 2 runs (72 to 80 atoms): 152 to 210 s each on 16 vCPUs (Intel Xeon).", "optB88-vdW single point on a slab in our DFT code, with a search for lower electronic states, 2 runs (72 to 80 atoms): 28 to 192 s each on 16 vCPUs (AMD EPYC, Intel Xeon).", "RPBE single point on a slab in our DFT code, with a search for lower electronic states, 2 runs (72 to 80 atoms): 21 to 33 s each on 16 vCPUs (AMD EPYC).", "searches for saddles and their ends with a learned potential, and not DFT (80 atoms): 29 s on one shared H100.", "rev-vdW-DF2 force constants of an adsorbate by finite differences in our DFT code, 2 runs (80 atoms): 219 to 241 s each on 16 vCPUs (AMD EPYC)."]}